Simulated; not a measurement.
{"material": "Cmcm ScGe(010) on R-3m PdCoO₂(01-15)", "family": "joints between two conductors", "design": {"substrate": "PdCoO2", "film": "ScGe", "fit": 1}, "method": "One abrupt interface between two stoichiometric slabs in vacuum, at 0 K, with the film strained to the substrate. Indices are on the axes of each space group's standard setting. Each crystal was relaxed beforehand in r²SCAN+rVV10 in VASP. The learned potential PET-MAD ranked its faces and endings, and with D3 chose the arrangement, and but for magnetic metals and some other magnets set the film's thinning and inner displacements and each slab's far face, which DFT holds as they are. r²SCAN+rVV10 in our DFT code (PAW, 480 eV, dipole correction) relaxed up to 6 Å on each side of the interface, and the same atoms of each slab alone, for up to three pairs of endings. The values are those of the pair with the highest work of separation less the cost of its two cuts, which is the potential's less what the bare slabs gain in DFT.", "check_against_measurements": {"summary": "The works were compared with published values for 30 pairs. The 6 pairs of solid elements, whose values rest on estimated surface energies, were 0.27 J/m² off (root mean square), but the 24 of a metal on a carbide, nitride or boride, mostly measured as liquid drops and then raised by 28% (the median by which the solid metals' calculated surface energies exceed their liquids' measured surface tensions), were 1.3 J/m² too high on average, and their differences hardly beat predicting none (1.15 against 1.26 J/m²). The work functions of 41 faces, nearly all of elements, were 0.31 eV off, and 0.11 eV too low on average. Works between other compounds, and the distance, are unchecked. About a fifth of the library was added after this comparison: most of its magnets, ordered alloys and semimetals, every crystal of over 24 atoms, and those with Pr, Nd or a noble gas.", "properties": {"work of separation": {"bar": "missed, with an error in a change of 1.18 J/m², against a bar of 0.45 and 1.44 for predicting no change", "least_change_taken_as_resolved": "1.45 J/m²"}, "contact potential": {"bar": "missed, with an error in a change of 0.41 eV, against a bar of 0.30 and 0.82 for predicting no change", "least_change_taken_as_resolved": "0.45 eV"}}}, "warnings": ["Nothing tests how far the two crystals would react in time, or whether this interface could be grown. Other faces, endings or oxygen contents can give very different values."], "substrate": {"formula": "PdCoO2", "space_group": "R-3m", "lattice_lengths_A": [2.817, 2.817, 17.74], "face": "(01-15)", "cells_in_the_ending": 1, "outer_planes_before_relaxing": "Pd, CoO₂ at 1.0 Å, Pd at 2.0 Å, CoO₂ at 3.0 Å", "on_the_relaxed_bare_face": "each element's outermost atom lies at a depth of 0.0 Å for Pd, 0.7 Å for O and 0.9 Å for Co", "bare_work_function_eV": 4.3}, "film": {"formula": "ScGe", "space_group": "Cmcm", "lattice_lengths_A": [4.009, 10.064, 3.758], "face": "(010)", "cells_in_the_ending": 1, "outer_planes_before_relaxing": "Sc, Ge at 0.5 Å, Ge at 2.3 Å, Sc at 2.7 Å", "on_the_relaxed_bare_face": "each element's outermost atom lies at a depth of 0.0 Å for Sc and 0.2 Å for Ge", "note": "The lattice lengths are the unstrained crystal's, and the bare levels the strained film's.", "bare_work_function_eV": 2.84}, "fit": "4 cells of ScGe(010) on 3 of PdCoO₂(01-15), with [102] along [31-4-1], in 60.6 Å² and 120 atoms; the film is strained by +4.0% and −3.2% in the plane and −0.2% along its normal", "values": {"work_of_separation_J_per_m2": 3.07, "shortest_distance_across_A": 2.01, "contact_potential_eV": -1.46}, "standard_errors": {}, "definitions": {"work_of_separation_J_per_m2": "The energy to part the interface into two relaxed slabs, with the film still strained.", "shortest_distance_across_A": "The shortest distance between an atom of the substrate and one of the film.", "contact_potential_eV": "The film's work function less the substrate's, on the bare faces that join."}, "search": ["the learned potential PET-MAD, with D3's dispersion, relaxed 32 placings of 2 pairs of endings, and has a work of separation of 3.16 J/m² for this one", "PdCoO₂ ends, before relaxing and in one cell of its face, in Pd, CoO₂ at 1.0 Å, Pd at 2.0 Å, CoO₂ at 3.0 Å", "ScGe ends, before relaxing and in one cell of its face, in Sc, Ge at 0.5 Å, Ge at 2.3 Å, Sc at 2.7 Å"], "other_endings": ["in the same DFT with PdCoO₂ ending in CoO₂, Pd at 1.1 Å, CoO₂ at 2.1 Å, which ranks 0.10 J/m² behind: contact potential −2.91 eV and work of separation 2.96 J/m², with a bare work function of 5.75 eV for PdCoO₂ and Sc–O nearest across (its joined cell's furthest atom, of Sc, moved 1.48 Å; less sure, for a rearranged joined cell and the start of a reaction or of mixing)"], "bonding": "shortest distance across 2.01 Å (Sc–O, the film's atom first); contacts within 1.17 times their covalent radii and 0.7 Å of both atoms' shortest: Sc–O 4.9 per nm² at 2.01–2.09 Å, Sc–Pd 6.6 per nm² at 2.37–2.60 Å, Ge–Pd 6.6 per nm² at 2.48–2.83 Å, Sc–Co 3.3 per nm² at 2.53–2.56 Å", "structure": {"cell_A": [[-4.226, -7.176, 0.0], [4.226, -7.176, 0.0], [0.0, 0.0, 38.4]], "symbols": "O Co O Pd O Co O Pd O Co O Pd O Co O Pd O Co O Pd O Co O Pd O Co O Pd O Co O Pd O Co O Pd O Co O Pd O Co O Pd O Co O Pd O Co O Pd O Co O Pd O Co O Pd O Co O Pd O Co O Pd O Co O Pd Sc Ge Ge Sc Sc Ge Ge Sc Sc Ge Ge Sc Sc Ge Ge Sc Sc Ge Ge Sc Sc Ge Ge Sc Sc Ge Ge Sc Sc Ge Ge Sc Sc Ge Ge Sc Sc Ge Ge Sc Sc Ge Ge Sc Sc Ge Ge Sc", "substrate_atoms": 72, "positions_from_the_learned_potential_A": [[-0.0, -2.41, 6.54], [2.82, -8.42, 6.76], [-1.41, -7.18, 6.79], [-0.0, -3.98, 7.71], [2.82, -8.17, 8.57], [-1.41, -6.93, 8.65], [-0.0, -5.68, 8.78], [-1.41, -2.65, 9.69], [-1.41, -6.78, 10.55], [-0.0, -5.55, 10.67], [-1.41, -4.29, 10.81], [-0.0, -1.25, 11.68], [-0.0, -5.39, 12.55], [-1.41, -4.14, 12.69], [0.0, -2.89, 12.81], [0.01, -7.05, 13.65], [-1.4, -3.98, 14.57], [-0.0, -2.72, 14.7], [2.8, -8.67, 14.79], [-1.38, -5.67, 15.63], [-0.03, -2.5, 16.56], [2.76, -8.46, 16.68], [-0.04, -0.13, 17.03], [0.05, -4.32, 17.62], [-1.41, -9.59, 6.54], [-2.82, -8.42, 6.76], [1.41, -7.18, 6.79], [-1.41, -11.15, 7.71], [-2.82, -8.17, 8.57], [1.41, -6.93, 8.65], [2.82, -5.68, 8.78], [1.41, -2.65, 9.69], [1.41, -6.78, 10.55], [2.82, -5.55, 10.67], [1.41, -4.29, 10.81], [-1.41, -8.43, 11.68], [2.82, -5.39, 12.56], [1.41, -4.14, 12.69], [-1.41, -10.07, 12.82], [2.81, -7.04, 13.66], [1.41, -3.99, 14.59], [-1.41, -9.91, 14.7], [-2.82, -8.65, 14.82], [1.43, -5.67, 15.7], [-1.39, -9.7, 16.58], [-2.83, -8.5, 16.76], [-1.43, -7.23, 16.89], [-1.12, -11.53, 17.63], [1.41, -9.59, 6.54], [-0.0, -8.42, 6.76], [-0.0, -0.0, 6.79], [1.41, -11.15, 7.71], [-0.0, -8.17, 8.57], [-0.0, -14.11, 8.65], [-2.82, -5.68, 8.78], [-0.0, -9.82, 9.69], [0.0, -13.96, 10.55], [-2.82, -5.55, 10.67], [0.0, -11.47, 10.81], [1.41, -8.43, 11.68], [-2.82, -5.39, 12.56], [-0.0, -11.33, 12.7], [1.41, -10.07, 12.84], [-2.82, -7.04, 13.67], [-0.01, -11.21, 14.59], [1.39, -9.93, 14.72], [-0.0, -8.68, 14.78], [0.01, -12.91, 15.7], [1.34, -9.69, 16.7], [-0.02, -8.39, 16.66], [1.39, -7.25, 16.87], [-2.65, -4.67, 17.75], [0.15, -5.37, 31.86], [-2.49, -4.48, 31.64], [-0.9, -3.58, 29.75], [0.68, -9.86, 29.28], [-0.9, -3.58, 27.01], [-1.42, -6.27, 26.55], [2.27, -8.96, 24.74], [-2.48, -4.48, 24.28], [0.09, -5.39, 22.01], [-2.51, -4.48, 21.63], [-1.02, -3.63, 19.77], [0.73, -9.68, 18.81], [2.27, -8.96, 31.86], [-0.37, -8.07, 31.64], [1.21, -7.17, 29.75], [-1.43, -6.27, 29.28], [1.22, -7.17, 27.01], [0.69, -9.86, 26.55], [0.16, -5.38, 24.74], [-0.37, -8.07, 24.28], [2.28, -8.99, 21.94], [-0.4, -8.09, 21.54], [1.28, -7.21, 19.89], [-1.16, -6.55, 18.77], [-3.02, -7.17, 31.86], [2.79, -6.27, 31.64], [0.15, -12.55, 29.75], [1.74, -4.48, 29.28], [0.16, -12.55, 27.01], [-0.37, -0.89, 26.55], [-0.9, -10.76, 24.74], [2.8, -6.27, 24.28], [-3.01, -7.15, 21.91], [2.8, -6.27, 21.6], [0.22, -12.46, 19.74], [1.65, -4.57, 19.49], [-0.9, -10.75, 31.86], [0.68, -2.68, 31.64], [-1.96, -8.96, 29.75], [-0.37, -0.89, 29.28], [-1.95, -8.96, 27.01], [1.74, -4.48, 26.55], [-3.01, -7.17, 24.74], [0.69, -2.68, 24.28], [-0.87, -10.76, 21.98], [0.69, -2.68, 21.54], [-2.0, -9.02, 19.68], [-0.33, -0.71, 19.0]], "relaxed_positions_A": [[-0.0, -2.41, 6.54], [2.82, -8.42, 6.76], [-1.41, -7.18, 6.79], [-0.0, -3.98, 7.71], [2.82, -8.17, 8.57], [-1.41, -6.93, 8.65], [-0.0, -5.68, 8.78], [-1.41, -2.65, 9.69], [-1.41, -6.78, 10.55], [-0.0, -5.55, 10.67], [-1.41, -4.29, 10.81], [0.0, -1.25, 11.68], [0.0, -5.4, 12.56], [-1.41, -4.15, 12.69], [0.0, -2.9, 12.8], [0.01, -7.06, 13.65], [-1.4, -4.0, 14.57], [-0.01, -2.73, 14.69], [2.8, -8.69, 14.77], [-1.39, -5.69, 15.61], [-0.04, -2.55, 16.57], [2.74, -8.47, 16.74], [-0.02, -0.15, 16.98], [0.04, -4.4, 17.62], [-1.41, -9.59, 6.54], [-2.82, -8.42, 6.76], [1.41, -7.18, 6.79], [-1.41, -11.15, 7.71], [-2.82, -8.17, 8.57], [1.41, -6.93, 8.65], [2.82, -5.68, 8.78], [1.41, -2.65, 9.69], [1.41, -6.78, 10.55], [2.82, -5.55, 10.67], [1.41, -4.29, 10.81], [-1.41, -8.43, 11.68], [2.81, -5.4, 12.56], [1.41, -4.15, 12.69], [-1.41, -10.08, 12.81], [2.81, -7.06, 13.66], [1.4, -4.0, 14.58], [-1.41, -9.93, 14.69], [-2.82, -8.66, 14.82], [1.42, -5.69, 15.69], [-1.41, -9.76, 16.56], [-2.83, -8.54, 16.74], [-1.43, -7.26, 16.85], [-1.1, -11.56, 17.63], [1.41, -9.59, 6.54], [-0.0, -8.42, 6.76], [-0.0, -0.0, 6.79], [1.41, -11.15, 7.71], [-0.0, -8.17, 8.57], [-0.0, -14.11, 8.65], [-2.82, -5.68, 8.78], [-0.0, -9.82, 9.69], [0.0, -13.96, 10.55], [-2.82, -5.55, 10.67], [0.0, -11.47, 10.81], [1.41, -8.43, 11.68], [-2.82, -5.4, 12.56], [-0.0, -11.33, 12.69], [1.41, -10.08, 12.82], [-2.82, -7.05, 13.68], [-0.01, -11.22, 14.58], [1.4, -9.94, 14.7], [0.0, -8.7, 14.77], [0.01, -12.93, 15.68], [1.34, -9.75, 16.67], [-0.05, -8.44, 16.68], [1.36, -7.28, 16.83], [-2.66, -4.74, 17.74], [0.17, -5.4, 31.85], [-2.47, -4.5, 31.63], [-0.88, -3.6, 29.74], [0.7, -9.89, 29.27], [-0.88, -3.6, 27.0], [-1.4, -6.3, 26.54], [2.29, -8.99, 24.73], [-2.46, -4.5, 24.27], [0.11, -5.44, 22.02], [-2.48, -4.52, 21.58], [-0.99, -3.65, 19.75], [0.88, -9.68, 18.71], [2.28, -8.98, 31.85], [-0.36, -8.09, 31.63], [1.23, -7.19, 29.74], [-1.41, -6.3, 29.27], [1.24, -7.19, 27.0], [0.71, -9.88, 26.54], [0.18, -5.4, 24.73], [-0.35, -8.09, 24.27], [2.29, -9.03, 21.95], [-0.39, -8.12, 21.5], [1.31, -7.28, 19.87], [-1.13, -6.6, 18.73], [-3.0, -7.19, 31.85], [2.81, -6.29, 31.63], [0.17, -12.57, 29.74], [1.76, -4.5, 29.27], [0.18, -12.58, 27.0], [-0.35, -0.91, 26.54], [-0.88, -10.78, 24.73], [2.82, -6.3, 24.27], [-3.0, -7.19, 21.92], [2.8, -6.3, 21.6], [0.25, -12.56, 19.74], [1.67, -4.64, 19.48], [-0.88, -10.78, 31.85], [0.7, -2.71, 31.63], [-1.94, -8.99, 29.74], [-0.35, -0.91, 29.27], [-1.93, -8.99, 27.0], [1.76, -4.5, 26.54], [-2.99, -7.19, 24.73], [0.71, -2.71, 24.27], [-0.85, -10.78, 21.98], [0.72, -2.71, 21.51], [-1.93, -9.08, 19.61], [-0.32, -0.82, 18.94]], "largest_force_eV_per_A": 0.053}, "run_times": ["structure search with the learned potential PET-MAD and D3 (120 atoms): 230 s on 16 vCPUs (AMD EPYC).", "r²SCAN+rVV10 relaxation of a slab in our DFT code, 5 runs (48 to 120 atoms): 47 to 609 s each on 16 vCPUs (AMD EPYC, Intel Xeon).", "r²SCAN+rVV10 single point of a slab in our DFT code, 2 runs (120 atoms): 235 to 247 s each on 60 vCPUs (AMD EPYC).", "r²SCAN+rVV10 single point of a slab in our DFT code, 3 runs (48 to 72 atoms): 51 to 193 s each on 16 vCPUs (AMD EPYC, Intel Xeon)."]}